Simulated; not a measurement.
{"series": "Capture at the (+1/0) level of Ga_As in zinc-blende GaAs, alone and with a neighbouring defect", "what_changes": "the neighbour", "about": "These values are gathered from the members' own records, and the series may have further members that aren't given here. A pair of members is compared in the methods that have both. The methods disagree on it if two put it in opposite orders, each by more than any stated margin, and it's otherwise too close to tell if one is within that margin. Signs are counted likewise. A percentage is null where the mean size is within the margin. Agreement between methods doesn't show that they're right.", "quantities": [{"quantity": "the level above the valence band, in eV", "methods_and_checks": ["DFT, in supercells of 120 to 224 sites, with the screened hybrid HSE06, r²SCAN with 1/ε∞ of exact exchange (DD-r²SCAN), the middle-range hybrid HISS and plain r²SCAN. Each has its own band edges and its own curves, along the line between the two charges' minima. A small v is a vacancy. HSE06's levels passed their lab check, missing 55 measured ones, mostly in Si, Ge and GaN, by 0.13 eV on average (10% of the gap), while HISS's and r²SCAN's failed it. HSE06's differences within a host missed by 0.14 eV, nearly their own mean size, its only three in oxides were about 0.4 eV too shallow, and no gate oxide or silicon nitride was checked."], "members": [{"member": "Ga_As", "note": "Its own record has further notes. It's outside the gap in r²SCAN.", "DD-r²SCAN": 0.09}, {"member": "Ga_As–v_As", "note": "Its own record has further notes.", "HSE06": 0.5, "DD-r²SCAN": 0.42}, {"member": "Ga_As–H_i", "note": "Its own record has further notes.", "HISS": 0.34, "r²SCAN": 0.01}, {"member": "Ga_As–Li_i", "note": "Its own record has further notes.", "r²SCAN": 0.02}, {"member": "Be_Ga–Ga_As", "note": "Its own record has further notes. It's outside the gap in HSE06, DD-r²SCAN and r²SCAN.", "HSE06": -0.06, "r²SCAN": -0.37}, {"member": "B_Ga–Ga_As", "note": "Its own record has further notes."}, {"member": "C_As–Ga_As", "note": "Its own record has further notes.", "HISS": 0.31}, {"member": "Ga_As–N_As", "note": "Its own record has further notes.", "r²SCAN": 0.01}, {"member": "Ga_As–O_As", "note": "Its own record has further notes."}, {"member": "Ga_As–Si_As", "note": "Its own record has further notes. It's outside the gap in r²SCAN.", "HSE06": 0.01, "DD-r²SCAN": 0.02, "HISS": 0.1, "r²SCAN": -0.12}, {"member": "Ga_As–S_As", "note": "Its own record has further notes.", "HISS": 0.37}, {"member": "Ga_As–Zn_Ga", "note": "Its own record has further notes. It's outside the gap in DD-r²SCAN and r²SCAN.", "HSE06": 0.01, "DD-r²SCAN": 0.0, "HISS": 0.1}, {"member": "Ga_As–Ga_As", "note": "Its own record has further notes."}, {"member": "As_Ga–Ga_As", "r²SCAN": 0.04}, {"member": "Ga_As–Se_As", "note": "Its own record has further notes.", "HISS": 0.36}, {"member": "Ga_As–Sn_Ga", "note": "Its own record has further notes. The search for starts, in HSE06 or r²SCAN, met a state well under its own lowest Ga_As–Sn_Ga(+1), at this charge or another, in which the host had rearranged further or another defect had formed. That state wasn't taken as a start. The search for starts, in HSE06 or r²SCAN, met a state well under its own lowest Ga_As–Sn_Ga(0), at this charge or another, in which the host had rearranged further or another defect had formed. That state wasn't taken as a start.", "r²SCAN": 0.06}, {"member": "Ga_As–Te_As", "note": "Its own record has further notes.", "HISS": 0.42, "r²SCAN": 0.06}]}, {"quantity": "the mean of the two charges' relaxation energies, in eV", "methods_and_checks": ["DFT, in supercells of 120 to 224 sites, with the screened hybrid HSE06, r²SCAN with 1/ε∞ of exact exchange (DD-r²SCAN), the middle-range hybrid HISS and plain r²SCAN. Each has its own band edges and its own curves, along the line between the two charges' minima. A small v is a vacancy. These missed their lab check: 20 in HSE06, mostly in GaN, were too large by 0.17 eV on average (53% of their mean), as an offset and not a factor, though changes within a host were good to 28%."], "members": [{"member": "Ga_As", "note": "Its own record has further notes. r²SCAN's rests on an extended curve."}, {"member": "Ga_As–v_As", "note": "Its own record has further notes."}, {"member": "Ga_As–H_i", "note": "Its own record has further notes. DD-r²SCAN's rests on an extended curve."}, {"member": "Ga_As–Li_i", "note": "Its own record has further notes."}, {"member": "Be_Ga–Ga_As", "note": "Its own record has further notes. HSE06's, DD-r²SCAN's and r²SCAN's rest on an extended curve."}, {"member": "B_Ga–Ga_As", "note": "Its own record has further notes. DD-r²SCAN's rests on an extended curve."}, {"member": "C_As–Ga_As", "note": "Its own record has further notes."}, {"member": "Ga_As–N_As", "note": "Its own record has further notes. DD-r²SCAN's rests on an extended curve."}, {"member": "Ga_As–O_As", "note": "Its own record has further notes."}, {"member": "Ga_As–Si_As", "note": "Its own record has further notes. HSE06's, DD-r²SCAN's and r²SCAN's rest on an extended curve."}, {"member": "Ga_As–S_As", "note": "Its own record has further notes. r²SCAN's rests on an extended curve."}, {"member": "Ga_As–Zn_Ga", "note": "Its own record has further notes. HSE06's, DD-r²SCAN's and r²SCAN's rest on an extended curve."}, {"member": "Ga_As–Ga_As", "note": "Its own record has further notes. HSE06's and HISS's rest on an extended curve."}, {"member": "As_Ga–Ga_As", "note": "DD-r²SCAN's rests on an extended curve."}, {"member": "Ga_As–Se_As", "note": "Its own record has further notes."}, {"member": "Ga_As–Sn_Ga", "note": "Its own record has further notes. HSE06's, DD-r²SCAN's and r²SCAN's rest on an extended curve."}, {"member": "Ga_As–Te_As", "note": "Its own record has further notes."}]}, {"quantity": "the classical barrier to capturing an electron, in eV, where the level is in the gap and the curves give one under 2.5", "methods_and_checks": ["DFT, in supercells of 120 to 224 sites, with the screened hybrid HSE06, r²SCAN with 1/ε∞ of exact exchange (DD-r²SCAN), the middle-range hybrid HISS and plain r²SCAN. Each has its own band edges and its own curves, along the line between the two charges' minima. A small v is a vacancy. These missed their lab check: half of 16 in HSE06 were 0.12 to 2.3 eV where the measured activation energy is under 0.09, so a high one doesn't show that the real capture is slow."], "members": [{"member": "Ga_As", "note": "Its own record has further notes. HSE06's, DD-r²SCAN's and HISS's rest on an extended curve."}, {"member": "Ga_As–v_As", "note": "Its own record has further notes. HSE06's, DD-r²SCAN's, HISS's and r²SCAN's rest on an extended curve.", "HSE06": 0.01, "DD-r²SCAN": 0.01, "HISS": 0.03, "r²SCAN": 0.0}, {"member": "Ga_As–H_i", "note": "Its own record has further notes. HSE06's and DD-r²SCAN's rest on an extended curve."}, {"member": "Ga_As–Li_i", "note": "Its own record has further notes. HSE06's, DD-r²SCAN's and r²SCAN's rest on an extended curve."}, {"member": "Be_Ga–Ga_As", "note": "Its own record has further notes."}, {"member": "B_Ga–Ga_As", "note": "Its own record has further notes. HSE06's, DD-r²SCAN's and HISS's rest on an extended curve."}, {"member": "C_As–Ga_As", "note": "Its own record has further notes. HSE06's is not found, as the level stops moving. DD-r²SCAN's rests on an extended curve."}, {"member": "Ga_As–N_As", "note": "Its own record has further notes. HSE06's and DD-r²SCAN's rest on an extended curve."}, {"member": "Ga_As–O_As", "note": "Its own record has further notes. HSE06's rests on an extended curve."}, {"member": "Ga_As–Si_As", "note": "Its own record has further notes. HSE06's and HISS's rest on an extended curve."}, {"member": "Ga_As–S_As", "note": "Its own record has further notes. HSE06's, DD-r²SCAN's, HISS's and r²SCAN's rest on an extended curve."}, {"member": "Ga_As–Zn_Ga", "note": "Its own record has further notes. HSE06's and HISS's rest on an extended curve."}, {"member": "Ga_As–Ga_As", "note": "Its own record has further notes. HSE06's, DD-r²SCAN's and HISS's rest on an extended curve."}, {"member": "As_Ga–Ga_As", "note": "r²SCAN's rests on an extended curve."}, {"member": "Ga_As–Se_As", "note": "Its own record has further notes. HSE06's, DD-r²SCAN's, HISS's and r²SCAN's rest on an extended curve."}, {"member": "Ga_As–Sn_Ga", "note": "Its own record has further notes. HSE06's, DD-r²SCAN's, HISS's and r²SCAN's rest on an extended curve."}, {"member": "Ga_As–Te_As", "note": "Its own record has further notes. HSE06's and DD-r²SCAN's rest on an extended curve."}]}, {"quantity": "the classical barrier to capturing a hole, in eV, where the level is in the gap and the curves give one under 2.5", "methods_and_checks": ["DFT, in supercells of 120 to 224 sites, with the screened hybrid HSE06, r²SCAN with 1/ε∞ of exact exchange (DD-r²SCAN), the middle-range hybrid HISS and plain r²SCAN. Each has its own band edges and its own curves, along the line between the two charges' minima. A small v is a vacancy. These missed their lab check: half of 16 in HSE06 were 0.12 to 2.3 eV where the measured activation energy is under 0.09, so a high one doesn't show that the real capture is slow."], "members": [{"member": "Ga_As", "note": "Its own record has further notes.", "HSE06": 0.02, "DD-r²SCAN": 0.02, "HISS": 0.0}, {"member": "Ga_As–v_As", "note": "Its own record has further notes.", "DD-r²SCAN": 0.09, "r²SCAN": 0.0}, {"member": "Ga_As–H_i", "note": "Its own record has further notes. DD-r²SCAN's rests on an extended curve.", "HSE06": 0.0, "DD-r²SCAN": 0.0, "HISS": 0.0, "r²SCAN": 0.01}, {"member": "Ga_As–Li_i", "note": "Its own record has further notes. HSE06's and HISS's rest on an extended curve.", "HSE06": 0.0, "HISS": 0.0, "r²SCAN": 0.01}, {"member": "Be_Ga–Ga_As", "note": "Its own record has further notes."}, {"member": "B_Ga–Ga_As", "note": "Its own record has further notes. HSE06's, DD-r²SCAN's and HISS's rest on an extended curve.", "HSE06": 0.0, "DD-r²SCAN": 0.01, "HISS": 0.02}, {"member": "C_As–Ga_As", "note": "Its own record has further notes. HSE06's, DD-r²SCAN's and HISS's rest on an extended curve.", "HSE06": 0.0, "DD-r²SCAN": 0.01, "HISS": 0.0}, {"member": "Ga_As–N_As", "note": "Its own record has further notes. HSE06's and DD-r²SCAN's rest on an extended curve.", "HSE06": 0.0, "DD-r²SCAN": 0.0, "HISS": 0.0, "r²SCAN": 0.02}, {"member": "Ga_As–O_As", "note": "Its own record has further notes. HSE06's, DD-r²SCAN's and r²SCAN's rest on an extended curve.", "HSE06": 0.03, "DD-r²SCAN": 0.03, "r²SCAN": 0.0}, {"member": "Ga_As–Si_As", "note": "Its own record has further notes.", "HSE06": 0.05, "DD-r²SCAN": 0.04, "HISS": 0.02}, {"member": "Ga_As–S_As", "note": "Its own record has further notes. HSE06's, DD-r²SCAN's, HISS's and r²SCAN's rest on an extended curve.", "HSE06": 0.01, "DD-r²SCAN": 0.02, "HISS": 0.02, "r²SCAN": 0.0}, {"member": "Ga_As–Zn_Ga", "note": "Its own record has further notes.", "HSE06": 0.05, "HISS": 0.02}, {"member": "Ga_As–Ga_As", "note": "Its own record has further notes. HSE06's, DD-r²SCAN's and HISS's rest on an extended curve.", "HSE06": 0.0, "DD-r²SCAN": 0.04, "HISS": 0.0}, {"member": "As_Ga–Ga_As", "note": "HSE06's, DD-r²SCAN's and HISS's rest on an extended curve.", "HSE06": 0.0, "DD-r²SCAN": 0.01, "HISS": 0.01, "r²SCAN": 0.01}, {"member": "Ga_As–Se_As", "note": "Its own record has further notes. HSE06's, DD-r²SCAN's and HISS's rest on an extended curve.", "HSE06": 0.01, "DD-r²SCAN": 0.03, "HISS": 0.03, "r²SCAN": 0.0}, {"member": "Ga_As–Sn_Ga", "note": "Its own record has further notes. HSE06's, DD-r²SCAN's, HISS's and r²SCAN's rest on an extended curve.", "HSE06": 0.0, "DD-r²SCAN": 0.01, "HISS": 0.01, "r²SCAN": 0.0}, {"member": "Ga_As–Te_As", "note": "Its own record has further notes. HSE06's, DD-r²SCAN's and HISS's rest on an extended curve.", "HSE06": 0.01, "DD-r²SCAN": 0.01, "HISS": 0.02, "r²SCAN": 0.0}]}]}